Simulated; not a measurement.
{"formula": "NpTiCl6", "space_group": "C2/m", "property": "relaxed structure and formation energy", "method": {"name": "r²SCAN+U+rVV10 (U = 1.4 eV on Ti)", "program": "dft", "known_error": "On oxides and halides with a U in our tests, it missed measured formation enthalpies by 0.03 eV per atom and volumes by 2% on average."}, "notes": ["A learned potential took the relaxation's first steps, and DFT finished it. No distortion of lower symmetry was looked for, except any that an order of spins or orbitals brings, so the crystal may be unstable against one.", "The values with spin–orbit coupling rest on a further run, with no atom moved and the spins started along c. All the others leave it out. With Pa to Cm we haven't tested the coupling's effect on the formation energy against measurement, and it can differ much between functionals and between programs.", "The hull is built from a list of measured and predicted phases of these elements, in the same method. Most of those were relaxed by a learned potential and then loosely by DFT, which in a few left the potential's cell as it was.", "The energies of the metals with a U, and of O₂, F₂ and Cl₂, each have a shift that is fitted to measured formation enthalpies.", "A label such as Cl1 counts that element's sites, in the structure's order.", "The formation energy is relative to α-Np, Ti's fitted energy and Cl₂'s fitted energy.", "Our list of phases has no other structure of this formula, so none was compared.", "A partly filled 5f shell has several states in r²SCAN, and a calculation can end in one that is up to 0.1 eV per atom above the lowest, with another gap and another ranking of the magnetic orders.", "The moments on neptunium are the spins alone, without the orbital moment, which opposes the spin and is usually as large or larger. The real moments on neptunium, and their order, may be quite different, or they may vanish.", "Neptunium has no stable isotope, so this crystal is radioactive.", "With spin–orbit coupling a gap in r²SCAN+U+rVV10 is usually too narrow, so it needn't be nearer the real one than the gap without.", "r²SCAN+U+rVV10 can choose the wrong magnetic order, or give one to a crystal that really has none."], "caution": "Some of these results are doubtful; see the notes after them.", "values": {"formation_energy_eV_per_atom": -2.08, "energy_above_hull_meV_per_atom": 93, "band_gap_eV": 0.74, "gap_is_direct": false, "least_direct_gap_eV": 0.81, "density_g_per_cm3": 3.9, "volume_Å3_per_atom": 26.52, "magnetic_order": "ferromagnetic", "kind_of_order_is_decided_in_this_method": false, "net_moment_μB_per_formula_unit": 5.0, "formation_energy_with_spin_orbit_eV_per_atom": -2.052, "band_gap_with_spin_orbit_eV": 0.51, "dimensions_of_bonding": 2, "is_polar": false, "nearest_neighbours_Å": {"Ti–Cl": 2.44, "Np–Cl": 2.7}, "neighbours": {"Np": "6 Cl (2 at 2.70 and 4 at 2.75 Å) [NpCl₆ octahedron, angles 78 to 102°]", "Ti": "6 Cl (4 at 2.44 and 2 at 2.45 Å) [TiCl₆ octahedron]", "Cl1": "1 Ti at 2.45 Å and 1 Np at 2.70 Å", "Cl2": "1 Ti at 2.44 Å and 1 Np at 2.75 Å"}, "shortest_distances_of_other_pairs_Å": {"Np–Ti": 3.84}, "lowest_mixture_of_other_formulas": [{"formula": "NpCl3", "space_group": "P6_3/m", "share_of_atoms": 0.5, "formation_energy_eV_per_atom": -2.449, "structure_is_from": "the Materials Project"}, {"formula": "TiCl3", "space_group": "P-1", "share_of_atoms": 0.5, "formation_energy_eV_per_atom": -1.898, "structure_is_from": "the Materials Project"}], "energy_above_that_mixture_meV_per_atom": 93}, "structure": {"cell": {"a": 6.489, "b": 10.723, "c": 6.36, "beta": 106.51}, "sites": [["Np", "2a", 0, 0, 0], ["Ti", "2d", 0, 0.5, 0.5], ["Cl", "4i", 0.2496, 0, 0.7251], ["Cl", "8j", 0.2119, 0.3389, 0.7344]], "relaxed_in": "r²SCAN+U+rVV10 (U = 1.4 eV on Ti)", "before_relaxation": {"source": "a calculated one from the Alexandria database", "space_group": "C2/m", "cell": {"a": 6.383, "b": 12.49, "c": 6.362, "beta": 107.12}, "sites": [["Np", "2a", 0, 0, 0], ["Ti", "2d", 0, 0.5, 0.5], ["Cl", "4i", 0.2611, 0, 0.7354], ["Cl", "8j", 0.2267, 0.3604, 0.7299]]}}, "notes_on_the_results": {"notes": ["Through its 6 Cl, Np shares edges with 2 Ti, and corners with 2 Ti. Through its 6 Cl, Ti shares edges with 2 Np, and corners with 2 Np.", "The strongest bonds, judged by their lengths, form layers, and the shortest contact between those is Cl–Cl at 3.64 Å.", "The magnetic order is undecided, since the lowest states are too close to rank with confidence.", "The gap depends on the order: in r²SCAN+U+rVV10 and on the same k-points, another state, with opposed spins and no net moment, has a gap that is 0.08 eV wider.", "Occupations of the d shells' natural orbitals, out of 1 for each spin, with U = 1.4 eV on Ti: Ti, majority 0.98, 0.27, 0.24, 0.12 × 2 and minority 0.23, 0.20, 0.08 × 2, 0.07.", "The electrons with a U may settle in several states, and this is the lowest that a search found in this cell.", "The band gap is indirect, from Γ to the zone-boundary point k = (0, 1, 0). Both edges of the gap belong to the majority spin. The least direct gap within one spin lies at the zone-boundary point k = (0, 1, 0). r²SCAN puts the filled 5f levels of neptunium too high and the empty ones too low, so the real gap may be much wider than r²SCAN's, as it was by 1.5 to 2 eV in our tests of three dioxides. Here k is in the reciprocal axes of the conventional cell.", "Spin–orbit coupling changes the gap by at most a third, and on average narrows the direct gaps by under a third of the least one, so the bands are taken not to be inverted by it."]}, "run_times": {"relaxation_and_ground_state": ["The learned potential PET-OMat, first guess at the structure, which DFT may not use (8 atoms): 10 s on 4 vCPUs (AMD EPYC).", "r²SCAN+U+rVV10 single point, 9 runs (8 atoms, spin-polarised): from 49 s (3×3×3 k-mesh, light settings) to 4.1 min (36 k-points) on 4 vCPUs (Intel Xeon), summing to 19 min.", "r²SCAN+U+rVV10 single point, 17 runs (spin-polarised): from 25 s (8 atoms, 135 k-points, light settings) to 6.4 min (32 atoms, 48 k-points, light settings) on 16 vCPUs, summing to 24 min.", "r²SCAN+U+rVV10 search for the lowest filling of the orbitals, 2 runs (8 atoms, spin-polarised, light settings): 44 s (18 k-points) and 3.3 min (12 k-points) on 4 vCPUs (Intel Xeon).", "r²SCAN+U+rVV10 relaxation, 4 runs (spin-polarised): from 93 s (8 atoms, 96 k-points, 3 steps) to 3.8 min (8 atoms, 96 k-points, 12 steps) on 16 vCPUs, summing to 9.5 min.", "r²SCAN+U+rVV10 single point with band energies, 3 runs (8 atoms, 192 k-points, spin-polarised): from 55 s (bands at 194 k-points) to 1.9 min (bands at 8 k-points) on 16 vCPUs, summing to 4.2 min.", "r²SCAN+U+rVV10 single point with band energies (8 atoms, 63 k-points, bands at 17 k-points, spin-polarised): 97 s on 4 vCPUs (Intel Xeon).", "r²SCAN+U+rVV10+SOC single point with band energies, 2 runs (8 atoms, 63 k-points): 94 s (bands at 17 k-points) and 4.8 min (with a search for the band edges over many further k-points) on 16 vCPUs (Intel Xeon).", "Together these used 13 vCPU-hours."]}}